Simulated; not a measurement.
{"formula": "CaZr4O9", "space_group": "C2/m", "property": "relaxed structure and formation energy", "method": {"name": "r²SCAN", "program": "dft", "known_error": "On oxides and halides in our tests, it missed measured formation enthalpies by 0.07 eV per atom and volumes by 1% on average. Its competing phases and elements may have used any of our builds. Put on one zero, their energies agreed within 0.13 meV per atom in nine of ten, but about one magnetic run in fifty ended in another state."}, "notes": ["A learned potential took the relaxation's first steps, and DFT finished it. No distortion of lower symmetry was looked for, except any that an order of spins or orbitals brings, so the crystal may be unstable against one.", "The hull is built from a list of measured and predicted phases of these elements, in the same method. Most of those were relaxed by a learned potential and then loosely by DFT, which in a few left the potential's cell as it was.", "In our tests the cohesive energies of 22 transition metals missed by 0.4 eV per atom on average, and a compound carries its elements' errors in proportion.", "A label such as Ca1 counts that element's sites, in the structure's order.", "The formation energy is relative to fcc Ca, ω-Zr (lower in r²SCAN than its usual form) and O₂ molecules.", "The gap in r²SCAN is typically 20 to 30% too narrow, by our tests."], "values": {"formation_energy_eV_per_atom": -3.59, "energy_above_hull_meV_per_atom": 102, "cohesive_energy_eV_per_atom": 7.19, "band_gap_eV": 2.38, "gap_is_direct": true, "least_direct_gap_eV": 2.38, "density_g_per_cm3": 5.24, "volume_Å3_per_atom": 12.42, "magnetic_order": "none", "dimensions_of_bonding": 3, "is_polar": false, "nearest_neighbours_Å": {"Zr–O": 2.01, "Ca–O": 2.1}, "neighbours": {"Ca1": "4 O (2 at 2.10 and 2 at 2.39 Å, the nearest two 180° apart) [CaO₄ square, uneven bonds, angles 73 to 107°]", "Ca2": "6 O (4 at 2.25 and 2 at 2.28 Å)", "Zr1, Zr2 and Zr3": "7 O at 2.01 to 2.47 Å [more O from 3.04 Å]", "Zr4": "7 O at 2.06 to 2.32 Å", "O1": "1 Zr at 2.01 Å and 3 Ca (1 at 2.10 and 2 at 2.25 Å)", "O2": "3 Zr (2 at 2.13 and 1 at 2.47 Å, the nearest two 109° apart) and 1 Ca at 2.39 Å", "O3, O5 and O7": "4 Zr at 2.07 to 2.37 Å", "O4, O6 and O8": "3 Zr at 2.05 to 2.25 Å", "O9": "3 Zr (1 at 2.06 and 2 at 2.31 Å) and 1 Ca at 2.28 Å"}, "shortest_distances_of_other_pairs_Å": {"Ca–Zr": 3.46, "Ca–Ca": 3.47, "Zr–Zr": 3.47}, "lowest_mixture_of_other_formulas": [{"formula": "Ca2Zr7O16", "space_group": "R-3", "share_of_atoms": 0.893, "formation_energy_eV_per_atom": -3.687, "structure_is_by_analogy": true}, {"formula": "ZrO2", "space_group": "P2_1/c", "share_of_atoms": 0.107, "formation_energy_eV_per_atom": -3.742, "structure_is_from": "the Materials Project"}], "energy_above_that_mixture_meV_per_atom": 102}, "structure": {"cell": {"a": 32.681, "b": 3.473, "c": 6.134, "beta": 92.28}, "sites": [["Ca", "2a", 0, 0, 0], ["Ca", "2d", 0, 0.5, 0.5], ["Zr", "4i", 0.0873, 0, 0.6688], ["Zr", "4i", 0.1919, 0, 0.3962], ["Zr", "4i", 0.2934, 0, 0.1161], ["Zr", "4i", 0.3951, 0, 0.8257], ["O", "4i", 0.0263, 0, 0.6928], ["O", "4i", 0.0727, 0, 0.0606], ["O", "4i", 0.1286, 0, 0.3949], ["O", "4i", 0.182, 0, 0.7578], ["O", "4i", 0.2301, 0, 0.1196], ["O", "4i", 0.2842, 0, 0.4764], ["O", "4i", 0.3314, 0, 0.8397], ["O", "4i", 0.39, 0, 0.1828], ["O", "4i", 0.4318, 0, 0.5612]], "relaxed_in": "r²SCAN", "before_relaxation": {"source": "a calculated one from the Alexandria database", "space_group": "C2/m", "cell": {"a": 33.28, "b": 3.514, "c": 6.176, "beta": 92.03}, "sites": [["Ca", "2a", 0, 0, 0], ["Ca", "2d", 0, 0.5, 0.5], ["Zr", "4i", 0.0863, 0, 0.6659], ["Zr", "4i", 0.1907, 0, 0.3951], ["Zr", "4i", 0.2928, 0, 0.1183], ["Zr", "4i", 0.3952, 0, 0.8294], ["O", "4i", 0.0257, 0, 0.6922], ["O", "4i", 0.0724, 0, 0.0577], ["O", "4i", 0.1279, 0, 0.3927], ["O", "4i", 0.1822, 0, 0.7574], ["O", "4i", 0.2299, 0, 0.1207], ["O", "4i", 0.2851, 0, 0.479], ["O", "4i", 0.3319, 0, 0.8436], ["O", "4i", 0.3912, 0, 0.1872], ["O", "4i", 0.4325, 0, 0.5653]]}}, "notes_on_the_results": {"notes": ["Through its 4 O, Ca1 shares edges with 2 Zr, and corners with 4 Ca (Ca–O–Ca 108°) and 4 Zr. Through its 6 O, Ca2 shares edges with 2 Ca and 4 Zr, and corners with 4 Ca (Ca–O–Ca 108°) and 2 Zr. Through its 7 O, Zr1 shares edges with 3 Ca and 6 Zr, and a corner with 1 Zr. Through their 7 O, Zr2 and Zr3 each share edges with 8 Zr, and corners with 2 Zr. Through its 7 O, Zr4 shares edges with 8 Zr, and corners with 3 Ca and 1 Zr.", "Another structure of this formula, one from the Materials Project in space group C2/c, lies 98 meV per atom below the crystal. That structure has a formation energy of −3.688 eV per atom and 12.2 Å³ per atom, and is listed with 112 atoms in its primitive cell. On its own mesh of k-points, that structure's gap is 4.5 eV in r²SCAN.", "No moments survive from a start with parallel spins.", "The band gap is direct, at Γ."]}, "run_times": {"relaxation_and_ground_state": ["The learned potential PET-MAD, first guess at the structure, which DFT may not use (28 atoms): 24 s on 4 vCPUs (AMD EPYC).", "r²SCAN single point, 2 runs (28 atoms): 13 s (49 k-points, spin-polarised) and 16 s (144 k-points) on 16 vCPUs (AMD EPYC).", "r²SCAN relaxation (28 atoms, 49 k-points, 5 steps): 13 s on 16 vCPUs (AMD EPYC).", "r²SCAN single point with band energies, 2 runs (28 atoms, 49 k-points): 7 s (bands at 5 k-points) and 16 s (bands at 70 k-points) on 16 vCPUs (AMD EPYC).", "Together these used 19 vCPU-minutes."]}}